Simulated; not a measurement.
{"material": "amorphous Ga₅₁In₃₀Al₁₁Sn₈ oxide", "family": "amorphous oxide semiconductors", "design": {"base": "Ga", "second": "Sn", "second_percent": 8, "third": "Al", "third_percent": 11, "fourth": "In", "fourth_percent": 30}, "nominal_atomic_percent": {"Al": 4.33, "Ga": 20.08, "In": 11.81, "O": 60.63, "Sn": 3.15}, "method": "One cell of this glass, which learned potentials quenched from the melt and DFT then relaxed. One cell's values scatter about the glass's. Springs kept the hot anions from pairing. So fast a quench leaves more disorder than a real glass has, and the composition may really crystallise or unmix. VASP then calculated the cells in r²SCAN+rVV10 at one k-point, without spin. A cell counts as relaxed if no force is over 0.15 eV/Å. A learned potential proposes how the ions follow a strain or a field, and directions in which it slides are pinned. That can leave one cell's modulus a fifth too high. The moduli are Voigt's averages, an upper bound. Neighbours are counted within 1.32 times the cation's usual distance to its three nearest anions, and their means are over the cations. The mean bond length averages each kind of bond's median. The formation energy is from the elements' crystals and molecules, whose runs had their own cutoff and k-meshes, with no correction. The electrons' responses are plain r²SCAN's. The spectrum is of independent electrons on a finer mesh, with the empty bands raised by HSE06's shift. Tauc's line is fitted where α is 30,000 to 200,000 per cm, and no gap is given where it ends well below the cells' lowest transitions. The index is at 633 nm, from ε∞ in a finite field, with that spectrum's dispersion.", "check_against_measurements": {"summary": "Against measurements on dense films and bulk glasses of oxides and oxynitrides, this method's mean error, and its root-mean-square error in a change, were: density 1% low and 5% (45 cases); Young's modulus 18% low and 21% (29 cases); index 1% high and 3% (34 cases); dielectric constant κ 3% low and 37% (76 cases); Tauc gap 13% low and 23% (31 cases, and 1 with no value). Over amorphous materials of all sorts, they were 1% high and 2% for 50 bond lengths, and 1% high and 13% for 53 coordination numbers. No formation energy or thermal conductivity was compared.", "properties": {"density": {"bar": "met", "least_change_taken_as_resolved": "12%"}, "Young's modulus": {"bar": "missed, with an error in a change of 21% (23% among films), against a bar of 11% and 64% for predicting no change", "least_change_taken_as_resolved": "26%"}, "refractive index": {"bar": "missed, with an error in a change of 4.1% among films, against a bar of 3.5% and 19% for predicting no change", "least_change_taken_as_resolved": "7%"}, "dielectric constant κ": {"bar": "missed, with an error in a change of 37% (45% among films), against a bar of 15% and 90% for predicting no change", "least_change_taken_as_resolved": "57%"}, "mean bond length": {"bar": "missed, with an error in a change of 2.7% among films, against a bar of 2% and 22% for predicting no change", "least_change_taken_as_resolved": "4%"}, "mean coordination number": {"bar": "missed, with an error in a change of 13% (15% among films), against a bar of 10% and 69% for predicting no change", "least_change_taken_as_resolved": "17%"}}}, "atoms_in_the_cell": {"Al": 5, "Ga": 20, "In": 11, "O": 60, "Sn": 3}, "density_g_per_cm3": 5.76, "youngs_modulus_gpa": 132.238, "mean_coordination": 5.0, "mean_bond_length_angstrom": 1.979, "formation_energy_ev_per_atom": -2.095, "bulk_modulus_gpa": 128.004, "shear_modulus_gpa": 49.795, "failures": [], "structure_from_the_learned_potential": {"cubic_cell_side_angstrom": 10.592, "positions_angstrom": {"Al": [[2.477, 9.385, 2.646], [9.063, 6.348, 6.456], [10.304, 4.586, 8.583], [9.556, 7.793, 1.876], [6.258, 8.848, 0.013]], "Ga": [[8.811, 7.594, 9.299], [6.79, 3.943, 6.206], [4.61, 9.515, 7.774], [1.744, 9.526, 5.28], [8.627, 5.117, 1.091], [2.358, 1.836, 3.516], [0.835, 9.044, 7.838], [2.979, 4.745, 9.187], [9.006, 8.999, 4.642], [7.449, 1.192, 5.193], [1.739, 5.723, 1.713], [3.927, 3.239, 0.944], [6.67, 7.947, 6.802], [4.518, 8.493, 4.278], [5.401, 2.429, 8.361], [7.763, 0.004, 8.319], [2.155, 3.498, 6.713], [3.03, 6.824, 7.128], [5.267, 0.531, 2.368], [4.83, 6.153, 1.563]], "In": [[4.431, 1.171, 5.692], [6.955, 6.518, 4.027], [0.992, 6.782, 4.38], [8.163, 0.335, 1.961], [8.367, 2.615, 9.728], [6.236, 5.555, 9.448], [3.803, 4.872, 4.263], [3.002, 8.253, 10.28], [10.069, 3.734, 4.212], [0.097, 10.318, 10.565], [6.551, 3.416, 3.064]], "O": [[6.606, 1.832, 1.829], [3.708, 9.772, 5.782], [2.8, 6.616, 8.951], [5.686, 4.311, 4.752], [3.128, 6.831, 1.229], [0.201, 8.724, 4.433], [4.656, 4.359, 2.242], [7.43, 4.272, 10.587], [10.454, 8.539, 9.266], [4.46, 4.807, 10.335], [5.824, 0.907, 4.178], [0.501, 2.856, 5.772], [8.903, 6.868, 0.475], [9.903, 4.338, 2.197], [7.772, 9.204, 9.687], [3.729, 3.512, 7.904], [0.767, 2.426, 2.935], [2.623, 8.128, 4.0], [6.209, 8.239, 4.998], [7.51, 5.685, 5.946], [3.118, 2.684, 5.033], [4.243, 2.094, 10.109], [3.735, 1.801, 2.236], [1.611, 1.905, 7.762], [5.943, 7.102, 0.429], [8.441, 0.056, 4.032], [4.772, 9.209, 9.674], [6.4, 4.044, 8.036], [6.414, 9.733, 7.299], [2.754, 5.382, 6.012], [4.662, 7.681, 7.195], [2.27, 9.772, 8.86], [9.359, 1.676, 0.825], [4.88, 6.704, 3.407], [2.095, 4.133, 0.678], [4.24, 9.586, 2.756], [1.964, 0.076, 3.778], [8.058, 2.982, 4.704], [9.614, 6.136, 8.123], [8.512, 7.75, 3.307], [0.467, 6.946, 2.188], [1.37, 1.443, 0.039], [10.132, 5.623, 5.26], [4.265, 0.816, 7.837], [7.193, 7.049, 8.382], [7.366, 5.227, 2.501], [6.825, 1.406, 9.137], [6.424, 9.893, 1.413], [8.623, 8.078, 6.25], [8.513, 0.687, 6.631], [1.921, 5.086, 3.434], [9.356, 3.239, 7.907], [1.871, 9.401, 1.021], [1.629, 7.925, 6.591], [10.061, 4.176, 10.279], [0.586, 10.339, 6.56], [9.597, 0.635, 8.909], [6.151, 2.128, 6.456], [9.6, 9.489, 1.483], [1.39, 4.509, 8.201]], "Sn": [[0.37, 2.946, 1.048], [2.745, 1.164, 9.168], [10.29, 1.54, 7.147]]}}, "structure_relaxed_by_dft": {"cubic_cell_side_angstrom": 10.581, "positions_angstrom": {"Al": [[2.473, 9.375, 2.646], [9.062, 6.354, 6.45], [10.281, 4.58, 8.559], [9.543, 7.796, 1.882], [6.256, 8.84, 0.003]], "Ga": [[8.806, 7.583, 9.293], [6.81, 3.937, 6.205], [4.59, 9.501, 7.753], [1.743, 9.512, 5.281], [8.612, 5.12, 1.092], [2.353, 1.841, 3.512], [0.836, 9.023, 7.831], [2.947, 4.733, 9.219], [8.993, 9.001, 4.646], [7.438, 1.194, 5.191], [1.721, 5.714, 1.705], [3.941, 3.228, 0.94], [6.663, 7.931, 6.799], [4.516, 8.483, 4.28], [5.39, 2.422, 8.352], [7.759, 10.577, 8.304], [2.151, 3.499, 6.707], [3.033, 6.792, 7.128], [5.257, 0.531, 2.345], [4.826, 6.139, 1.565]], "In": [[4.425, 1.168, 5.681], [6.943, 6.51, 4.026], [0.998, 6.775, 4.377], [8.15, 0.344, 1.954], [8.346, 2.617, 9.714], [6.217, 5.555, 9.435], [3.802, 4.855, 4.261], [3.005, 8.247, 10.278], [10.068, 3.741, 4.202], [0.094, 10.307, 10.553], [6.542, 3.406, 3.064]], "O": [[6.595, 1.844, 1.799], [3.713, 9.749, 5.786], [2.801, 6.608, 8.958], [5.688, 4.307, 4.759], [3.119, 6.82, 1.231], [0.201, 8.716, 4.429], [4.649, 4.343, 2.26], [7.408, 4.269, 10.578], [10.455, 8.523, 9.273], [4.462, 4.797, 10.344], [5.81, 0.926, 4.156], [0.506, 2.85, 5.755], [8.894, 6.87, 0.482], [9.909, 4.35, 2.189], [7.772, 9.201, 9.676], [3.712, 3.501, 7.93], [0.757, 2.417, 2.922], [2.619, 8.119, 3.994], [6.221, 8.245, 4.988], [7.503, 5.7, 5.952], [3.118, 2.69, 5.03], [4.255, 2.062, 10.108], [3.723, 1.79, 2.223], [1.597, 1.91, 7.763], [5.935, 7.102, 0.431], [8.426, 0.067, 4.021], [4.771, 9.202, 9.658], [6.389, 4.044, 8.029], [6.398, 9.728, 7.281], [2.749, 5.355, 6.006], [4.67, 7.647, 7.18], [2.29, 9.755, 8.836], [9.345, 1.683, 0.824], [4.867, 6.694, 3.416], [2.097, 4.124, 0.647], [4.235, 9.572, 2.746], [1.971, 0.079, 3.783], [8.06, 2.992, 4.708], [9.607, 6.137, 8.116], [8.499, 7.742, 3.308], [0.461, 6.949, 2.193], [1.368, 1.442, 0.031], [10.124, 5.62, 5.257], [4.254, 0.824, 7.815], [7.182, 7.045, 8.388], [7.351, 5.22, 2.5], [6.816, 1.399, 9.119], [6.419, 9.882, 1.404], [8.63, 8.086, 6.268], [8.516, 0.664, 6.616], [1.914, 5.069, 3.429], [9.329, 3.242, 7.873], [1.868, 9.4, 1.02], [1.634, 7.901, 6.585], [10.045, 4.167, 10.253], [0.595, 10.334, 6.561], [9.593, 0.643, 8.9], [6.156, 2.116, 6.445], [9.587, 9.49, 1.488], [1.378, 4.512, 8.19]], "Sn": [[0.367, 2.94, 1.035], [2.744, 1.166, 9.153], [10.278, 1.539, 7.13]]}}, "run_times": ["melt and quench on the learned potential PET-MAD-S 1.6 (with VASP's single points, to correct its pressure), 6 runs (99 to 102 atoms): 2,044 to 3,855 s each on 16 vCPUs (AMD EPYC, Intel Xeon).", "r²SCAN+rVV10 relaxation in VASP, 6 runs (99 to 102 atoms): 1,061 to 5,676 s each on 16 vCPUs (AMD EPYC, Intel Xeon).", "r²SCAN response to a field in VASP, 4 runs (99 atoms): 1,681 to 3,403 s each on 16 vCPUs (AMD EPYC, Intel Xeon).", "r²SCAN+rVV10 force constants in VASP, 4 runs (99 atoms): 1,779 to 2,242 s each on 16 vCPUs (AMD EPYC).", "r²SCAN+rVV10 elastic constants in VASP, 6 runs (99 to 102 atoms): 1,831 to 3,496 s each on 16 vCPUs (AMD EPYC, Intel Xeon).", "HSE06 levels in VASP, 4 runs (99 atoms): 189 to 311 s each on 16 vCPUs (Intel Xeon).", "r²SCAN optical spectrum in VASP, 4 runs (99 atoms): 1,258 to 2,095 s each on 16 vCPUs (AMD EPYC, Intel Xeon)."]}